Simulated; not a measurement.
{"formula": "AuSCl", "space_group": "P-1", "property": "Bader charges", "method": {"name": "r²SCAN+rVV10, with Bader's analysis of the density", "program": "our DFT code", "known_error": "In our tests on over 100 crystals, our DFT code's and VASP's mean charges of an element differed by 0.01 e in the median, and by about 0.3 e at most, in perchlorates, where our DFT code's match a calculation with all the electrons."}, "notes": ["Sites are numbered by element in the order of the structure's list, and are given only where an element's atoms differ by 0.05 e or more.", "A Bader charge is not an oxidation state: in a salt it's usually smaller, and in an alloy it also counts how the atoms share the space.", "Our own script averages the atoms' charges, and gives any maximum of the density on a bond between two like atoms of a non-metal or metalloid to those atoms.", "The values leave out spin–orbit coupling."], "caution": "The crystal's structure or ground state is in some doubt; see the notes after the results.", "values": {"mean_charges_e": {"Au": 0.45, "S": -0.05, "Cl": -0.4}, "charges_of_unlike_sites_e": {"Au1": 0.63, "Au2": 0.27}, "mean_basin_volumes_Å3": {"Au": 23.5, "S": 20.3, "Cl": 26.8}}, "structure": {"cell": {"a": 5.425, "b": 5.715, "c": 5.234, "alpha": 116.7, "beta": 87.05, "gamma": 102.76}, "sites": [["Au", "1a", 0, 0, 0], ["Au", "1e", 0.5, 0.5, 0], ["S", "2i", 0.0953, 0.4717, 0.1507], ["Cl", "2i", 0.3043, 0.1141, 0.355]], "relaxed_in": "r²SCAN+rVV10", "starting_structure": "a calculated one from the Alexandria database"}, "ground_state": {"method": "r²SCAN+rVV10", "program": "our DFT code", "energy_above_hull_meV_per_atom": 16, "magnetic_order": "none"}, "notes_on_the_results": {"notes": ["The remaining notes are on the crystal's structure and ground state.", "The crystal lies 16 meV per atom above another structure of this formula, one built by analogy with a form of AuOCl, in space group R-3.", "In r²SCAN+rVV10, a gap as narrow as this crystal's is often half the real one, or less."]}, "run_times": {"this_property": ["Our DFT code, r²SCAN+rVV10 single point with Bader charges (6 atoms, 315 k-points): 7 s on 16 vCPUs (AMD EPYC)."]}}